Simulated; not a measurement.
{"property": "the formation energy and dipole of a step, from a vicinal face", "crystal": "bcc W", "terrace": "(211)", "step": "the step along [0-11] (that of faces tilted towards (100))", "vicinal_face": "(411)", "PBEsol_sizes_ang": {"terraces' width": 4.56, "step's period": 4.46, "step's height": 1.29}, "series": ["The step along [0-11] (that of faces tilted towards (100)) on W(211), by the terraces' width", "The step along [0-11] (that of faces tilted towards (100)) between (211) terraces, on the (411) faces of bcc crystals, by the crystal"], "method": "Plane-wave PAW DFT in VASP 6.6.1, in r²SCAN+rVV10, PBEsol, RPBE and LDA, with the dataset W_sv (made for PBE), a cutoff of 400 eV and 0.3 eV of first-order Methfessel–Paxton smearing, from which the energies are extrapolated to none. In rVV10, b is 11.95. PBEsol relaxed the atoms, keeping their symmetry, until no force passed 0.010 eV/Å, with rough real-space projectors and 33 k-points in the whole zone. Each method's energy is a single point on that structure, stretched to the method's own bulk lattice, on 192 k-points in PBEsol and as dense a mesh in the others. Each slab's energy includes a small correction for the truncation of its Ewald sum. The runs have no spin. There is no spin–orbit, zero-point or thermal term. No reconstruction was tried, though some real faces and edges have one.", "definitions": "A vicinal face is a regular staircase of terraces and steps, each one layer high. The step's energy is the face's energy less that of its terraces, for each period or length of step, so it includes the steps' interaction at this spacing. The terraces' part is read from a straight line through the energies of relaxed flat slabs of 6 to 20 layers, whose single points have 910 k-points, at as many W atoms for the area projected on the terrace. That fit, and the mean that gives the terrace's work function, weight the thicker slabs more. No rotation maps this terrace onto itself, so of two steps that descend opposite ways along its mirror line, only the sum of the energies is free of convention. Each one's own depends on our counting the terraces' area by perpendicular projection. The dipole is the fall in the work function from the flat terrace's, times the face's area for each period of step and the vacuum's permittivity, and is positive with its positive end outward. Each slab was cut from the bulk crystal with a centre of inversion, so that its two faces are alike, and no atom is held. Lengths are in Å, and atoms are listed from the outermost in. Neighbours are those within 3.28 Å as cut. An atom's move and the mean change in its distances to them are from the slab as cut. Its d centre is the mean energy of its filled d states, relative to the Fermi level.", "known_errors": "This method missed our check against 13 measured step energies, some of which are free energies at high temperature. r²SCAN+rVV10's median error was 17% (PBEsol 11%, LDA 14%, RPBE 41%), within our mark of 20%, but only 61% of clearly different pairs came in the right order, where we asked for 80%. Its eight values on Cu, Ag, Pt and Pb were all within 20%, and two on TiN(100) within 31%. On Nb(110) it was five times the measured value, whose surface probably held oxygen. Its dipoles were 28% under the measured one on Cu(111), and 76% under on Pt(111). In PBEsol tests, steps' energies on Cu(111), Cu(100), Ru(0001), Mo(110) and Ir(111) stayed within ±1.5% in slabs 16 to 24 Å thick. Al's were up to 17% higher at 18 Å than at 24 Å with a denser k-mesh and wider smearing, and their dipoles were up to 3.5 times as large, or of the other sign. From 24 to 36 Å, four of Al's then stayed within ±3%, though their dipoles still moved by 10 to 28%. One on Ir(110) varied by ±9% from 18 to 30 Å, one on Pb(100) by ±10% from 18 to 24 Å, and one on Pb(111) by ±13% from 18 to 36 Å. On wide terraces of Cu and Ag, a k-mesh 1.7 times as dense each way moved them by 1 to 3%. Relaxing in each method moved those on Cu, Ru, Mo and TiN(100) by at most 0.5%. None of 13 steps found a lower structure when shaken in a cell twice as long.", "step_energy_meV_per_period": {"r²SCAN+rVV10": 638, "PBEsol": 592, "RPBE": 550, "LDA": 594}, "step_energy_meV_per_ang": {"r²SCAN+rVV10": 142.3, "PBEsol": 132.7, "RPBE": 121.6, "LDA": 133.7}, "agreement": "The methods agree on its sign, and their range is 15% of their mean.", "changes_in_PBEsol's_energy_per_period_in_numerical_checks": {"a slab about 13 Å thick in place of 18": "+16 meV (3%)", "a k-mesh about 1.25 times as coarse each way": "+0 meV (0%)", "the two flat slabs of the nearest thicknesses in place of the line through all": "+1 meV (0%)"}, "trial_with_spin": "In r²SCAN+rVV10, on the relaxation's k-mesh and begun with 1 μB on each transition-metal atom, the thinner slab kept no moment over 0.05 μB.", "vicinal_face's_surface_energy_J_per_m2": {"r²SCAN+rVV10": 4.419, "PBEsol": 4.115, "RPBE": 3.572, "LDA": 4.173}, "vicinal_face's_work_function_eV": {"r²SCAN+rVV10": 4.16, "PBEsol": 4.14, "RPBE": 3.89, "LDA": 4.33}, "step_dipole_debye_per_period": {"r²SCAN+rVV10": 0.167, "PBEsol": 0.159, "RPBE": 0.171, "LDA": 0.151}, "change_in_PBEsol's_dipole_on_the_thinner_slab": "+0.001 debye (1%)", "in_PBEsol": {"missing_neighbours_per_period_beyond_the_terraces'": 0.67, "estimate_from_the_terrace's_energy_and_square_roots_of_neighbour_counts_meV_per_period": 254, "fall_in_the_step's_energy_by_relaxation_meV_per_period": 27, "slab": {"face": "(411)", "atoms": {"W": 23}, "thickness_in_the_terrace's_layers": 13.8, "cell_ang": [[4.464, 0.0, 0.0], [2.232, 4.735, 0.0], [0.0, 0.0, 28.4]], "upper_face's_atoms_that_lack_neighbours": ["W at 4.46 0.50 22.19; 7 neighbours; moved by +0.00 -0.02 -0.20; bonds -3.2%; d centre -2.13 eV", "W at 2.23 2.71 21.55; 10 neighbours; moved by +0.00 +0.08 -0.09; bonds -1.4%; d centre -2.36 eV", "W at 2.23 0.00 20.93; 12 neighbours; moved by +0.00 +0.00 +0.03; bonds -0.7%; d centre -2.73 eV", "W at 4.46 2.11 20.19; 13 neighbours; moved by +0.00 +0.00 +0.04; bonds -0.4%; d centre -3.01 eV"]}}, "terrace's_surface_energy_J_per_m2": {"r²SCAN+rVV10": 4.093, "PBEsol": 3.81, "RPBE": 3.29, "LDA": 3.864}, "terrace's_work_function_eV": {"r²SCAN+rVV10": 4.45, "PBEsol": 4.42, "RPBE": 4.19, "LDA": 4.61}, "bulk_lattices_ang": {"r²SCAN+rVV10": {"a": 3.168}, "PBEsol": {"a": 3.156}, "RPBE": {"a": 3.198}, "LDA": {"a": 3.142}}, "run_times": ["r²SCAN+rVV10 fit of a bulk lattice, in VASP (1 atoms): 93 s on 16 vCPUs (AMD EPYC).", "PBEsol fit of a bulk lattice, in VASP (1 atoms): 35 s on 16 vCPUs (AMD EPYC).", "RPBE fit of a bulk lattice, in VASP (1 atoms): 32 s on 16 vCPUs (AMD EPYC).", "LDA fit of a bulk lattice, in VASP (1 atoms): 31 s on 16 vCPUs (AMD EPYC).", "PBEsol relaxation of a slab, in VASP, 17 runs (6 to 23 atoms): 231 to 3,998 s each on 16 vCPUs (AMD EPYC, Intel Xeon).", "r²SCAN+rVV10 single point of a slab, in VASP, 17 runs (6 to 23 atoms): 364 to 5,582 s each on 16 vCPUs (AMD EPYC).", "PBEsol single point of a slab, in VASP, 18 runs (6 to 23 atoms): 238 to 2,689 s each on 16 vCPUs (AMD EPYC, Intel Xeon).", "RPBE single point of a slab, in VASP, 16 runs (6 to 23 atoms): 147 to 3,346 s each on 16 vCPUs (AMD EPYC, Intel Xeon).", "LDA single point of a slab, in VASP, 20 runs (6 to 23 atoms): 195 to 3,162 s each on 16 vCPUs (AMD EPYC, Intel Xeon)."]}